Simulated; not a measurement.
{"formula": "MgBr6", "space_group": "P-1", "property": "refractive index and optical absorption", "method": {"name": "r²SCAN+rVV10 by independent particles, moved to HSE06's gap, without excitons, local fields, phonons or spin–orbit coupling", "program": "dft", "known_error": "In our tests on 54 crystals with direct gaps over 1.2 eV, it missed the refractive index measured below the gap by 3% on average, while Abbe numbers were about a quarter too high, and absorption near the edge was often only half the measured."}, "notes": ["Local fields would lower the index and the absorption most for light polarised perpendicular to its layers. In our tests on four layered semiconductors, that index less the one within the layers was 0.2 to 0.6 too high, so a large birefringence may be half the real one, and a small one many times too small or of the wrong sign.", "The onsets share the error of HSE06's gap. In our tests on 150 semiconductors to which it gave 1 to 4 eV, HSE06 missed the measured gap by 0.3 eV on average, and was up to about 1 eV too narrow in ionic ones.", "Coordinates of k are in the reciprocal axes of the conventional cell.", "The remaining notes are on the crystal's structure and ground state.", "The gap of a halide in r²SCAN+rVV10 is typically 25 to 35% too narrow, by our tests."], "caution": "Some of these results are doubtful; see the notes after them.", "structure": {"cell": {"a": 3.886, "b": 7.37, "c": 7.807, "alpha": 108.86, "beta": 95.16, "gamma": 97.63}, "sites": [["Mg", "1a", 0, 0, 0], ["Br", "2i", 0.1394, 0.7557, 0.4431], ["Br", "2i", 0.1608, 0.2787, 0.8494], ["Br", "2i", 0.4225, 0.7813, 0.7972]], "relaxed_in": "r²SCAN+rVV10", "starting_structure": "a calculated one from the Open Quantum Materials Database"}, "values": {"refractive_index_at_long_wavelengths": 2.3, "electronic_permittivity": 5.31, "refractive_index_at_589_nm": 2.59, "refractive_index_at_589_nm_by_polarisation": {"at 27° from b": 1.76, "at 29° from a": 1.77, "at 26° from c": 3.73}, "birefringence_at_long_wavelengths": 1.421, "birefringence_at_589_nm": 1.972, "abbe_number": null, "onset_of_direct_absorption_at_1_per_μm_eV": 2.63, "onset_above_band_gap_eV": 0.12, "onset_of_direct_absorption_at_10_per_μm_eV": 2.92, "direct_absorption_at_589_nm_per_μm": 0, "efficiency_of_an_ideal_solar_cell_0.5_μm_thick_by_direct_absorption_percent": 9.4}, "ground_state": {"method": "r²SCAN+rVV10", "program": "dft", "energy_above_hull_meV_per_atom": 56, "magnetic_order": "none"}, "notes_on_the_results": {"notes": ["Every transition is moved up by 0.87 eV, which makes the least direct gap 2.63 eV, as in HSE06. The band gap in HSE06 is 2.52 eV, and without phonons nothing is absorbed between the two.", "The transition across r²SCAN+rVV10's least direct gap, at a point near k = (0.24, −0.24, 0.27), is weak: its Kane energy 2|p|²/m is 0.26 eV, as a mean over polarisations. The first transition at that point whose mean Kane energy is 1 eV or more lies 0.52 eV higher.", "Some polarisation reaches 1 per μm at 2.63 eV, and at 3.12 eV all of them do, a spread of 0.49 eV. The first polarisation lies at 24° from c and the last at 23° from b, 88° apart.", "Up to 10 eV, the mean ε₂, smoothed by 0.1 eV, has peaks of 15 at 3.6 eV and 2.9 at 8.3 eV.", "The mean index rises by 0.3873 from 656 to 486 nm, for an Abbe number of 4.1, which doesn't count, since the crystal absorbs at or near those wavelengths.", "Sunlight (AM1.5G) offers 6.0 mA/cm² above the band gap of 2.52 eV, of which a film 500 nm thick on a mirror, with no reflection at its front, absorbs 4.6 by direct transitions. With only the radiative loss of a perfect absorber with that gap, a film's efficiency would be 9.4%.", "Spin–orbit coupling, which is left out, narrows the band gap by 0.09 eV, and may move the onsets by as much."]}, "run_times": {"this_property": ["HSE06 single point with band energies (7 atoms, 54 k-points, bands at 8 k-points): 21 s on 16 vCPUs (Intel Xeon).", "r²SCAN+rVV10 single point with independent-particle optics (7 atoms, 96 k-points, 63 bands, k·p interpolation between the k-points): 46 s on 4 vCPUs (Intel Xeon).", "r²SCAN+rVV10 single point with independent-particle optics (7 atoms, 96 k-points, 1 k-point for the optics, 14 empty bands): 24 s on 4 vCPUs (Intel Xeon).", "Together these used 10 vCPU-minutes."]}}